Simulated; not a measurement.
{"formula": "Hf2PdAu6", "space_group": "C2/m", "property": "Bader charges", "method": {"name": "r²SCAN, with Bader's analysis of the density", "program": "our DFT code", "known_error": "In our tests on over 100 crystals, our DFT code's and VASP's mean charges of an element differed by 0.01 e in the median, and by about 0.3 e at most, in perchlorates, where our DFT code's match a calculation with all the electrons."}, "notes": ["Sites are numbered by element in the order of the structure's list, and are given only where an element's atoms differ by 0.05 e or more.", "A Bader charge is not an oxidation state: in a salt it's usually smaller, and in an alloy it also counts how the atoms share the space.", "Our own script averages the atoms' charges, and gives any maximum of the density on a bond between two like atoms of a non-metal or metalloid to those atoms.", "Electrons between the atoms, as in an electride, count as an atom's unless the density has a maximum there.", "The values leave out spin–orbit coupling."], "structure": {"cell": {"a": 13.065, "b": 3.865, "c": 6.901, "beta": 113.13}, "sites": [["Hf", "4i", 0.4393, 0, 0.6783], ["Pd", "2a", 0, 0, 0], ["Au", "4i", 0.1047, 0, 0.6677], ["Au", "4i", 0.2221, 0, 0.3317], ["Au", "4i", 0.3408, 0, 0.0022]], "relaxed_in": "r²SCAN", "starting_structure": "a calculated one from the Alexandria database"}, "values": {"mean_charges_e": {"Hf": 1.91, "Pd": -0.49, "Au": -0.56}, "charges_of_unlike_sites_e": {"Au1": -0.72, "Au2": -0.59, "Au3": -0.37}, "mean_basin_volumes_Å3": {"Hf": 12.7, "Pd": 16.9, "Au": 19.6}}, "ground_state": {"method": "r²SCAN", "program": "our DFT code", "energy_above_hull_meV_per_atom": 87, "magnetic_order": "none"}, "run_times": {"this_property": ["Our DFT code, r²SCAN single point with Bader charges (9 atoms, 560 k-points): 37 s on 16 vCPUs (Intel Xeon)."]}}